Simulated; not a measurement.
{"formula": "Bi2Cu2InO4Se2", "space_group": "I4/mmm", "property": "plasma frequency and Fermi velocity", "method": {"name": "r²SCAN+rVV10", "program": "The DFT code and BoltzTraP2 26.3.1", "known_error": "In our tests on 28 metals, its plasma frequencies missed the measured ones by 13% in the median and were mostly too high, most of all in the magnets Fe and FeSn, at 1.7 and 2.6 times the measured."}, "notes": ["BoltzTraP2 interpolated the bands from 273 irreducible k-points. The sums over the Fermi surface are at 300 K, without spin–orbit coupling. The plasma frequency is Drude's, unscreened. All electrons are taken to have one mean free path λ, which isn't calculated. Correlations that make electrons heavier are left out.", "The remaining notes are on the crystal's structure and ground state.", "r²SCAN binds monovalent Cu in oxides too weakly against divalent Cu and the metal, by about 0.1 eV for each Cu atom in our test against measurement. So it makes Cu₂O unstable against CuO and Cu, though the real one is stable."], "values": {"plasma_frequency_eV": 1.84, "rms_fermi_velocity_1e5_m_per_s": 3.36, "resistivity_times_mean_free_path_1e-16_ohm_m2": 50.0, "lowest_plasma_frequency_eV": 0.3, "highest_plasma_frequency_eV": 2.24, "resistivity_times_mean_free_path_along_best_axis_1e-16_ohm_m2": 33.7, "resistivity_times_mean_free_path_along_worst_axis_1e-16_ohm_m2": null}, "structure": {"cell": {"a": 3.802, "c": 24.587}, "sites": [["Bi", "4e", 0, 0, 0.4003], ["Cu", "4d", 0, 0.5, 0.25], ["In", "2a", 0, 0, 0], ["O", "8g", 0, 0.5, 0.0534], ["Se", "4e", 0, 0, 0.1881]], "relaxed_in": "r²SCAN+rVV10", "starting_structure": "a calculated one from the Alexandria database"}, "ground_state": {"method": "r²SCAN+rVV10", "program": "dft", "energy_above_hull_meV_per_atom": 1, "magnetic_order": "none"}, "notes_on_the_results": {"notes": ["The plasma frequency is 2.24 eV in the ab plane and 0.30 along c, with a root mean square of 1.84. On their own k-mesh, these sums have 0.18 states per eV and atom at the Fermi level.", "The resistivity times λ is 33.7 × 10⁻¹⁶ Ω m² in the ab plane and 1600 along c, with a harmonic mean of 50.0. A product of over 999 isn't given as a value, since it is only rough, and the k-mesh's noise can make it far too low.", "The remaining notes are on the crystal's structure and ground state.", "The ground state's Fermi level lies about 0.3 eV below a gap of about 0.8 eV, with 1 hole between them for every 11 atoms."]}, "run_times": {"this_property": ["r²SCAN+rVV10 single point with band energies, 5 runs (11 atoms, 256 k-points): from 7 s (bands at 51 k-points) to 21 s (bands at 320 k-points) on 16 vCPUs, summing to 73 s.", "BoltzTraP2, band interpolation and Boltzmann transport, 3 runs (11 atoms, 3 bands): from 2 s (51 irreducible k-points) to 4 s (273 irreducible k-points) on 4 vCPUs (AMD EPYC), summing to 9 s.", "Together these used 20 vCPU-minutes."]}}